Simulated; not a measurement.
{"formula": "Au6GaGe2", "space_group": "C2/m", "property": "orbital make-up of the electronic states", "method": {"name": "r²SCAN, with Löwdin's projections of the states", "program": "our DFT code", "known_error": "In our tests on 61 crystals, our DFT code and VASP agreed within 0.05 eV on a centre and 1 point on a share nine times in ten, but another choice of orbitals often changes a share by 10 to 60% of itself, and typically moves a centre by 0.1 eV, or by 0.3 for an early metal's d and 0.7 for a metal's p."}, "notes": ["Our DFT code projects the states on free atoms' orbitals, made orthogonal by Löwdin's method, and our own script averages over energy, so counts and shares are approximate.", "A shell's centre is the mean energy of the middle 80% of its filled states, over all its element's atoms, and its marks are the means around their 10% and 90% points. Its count includes its share of the bonds, so a formally empty shell has one too.", "Energies are from the Fermi level, and states are counted down to −12 eV, or −17 for Ga 4s, Ga 4p, Ge 4s and Ge 4p. A shell may have gaps between its marks, so its centre is a mean and needn't be a level. Weight in a distant band can pull a mark far out, and the centre too.", "Densities of states are of both spins, and are converged to about 5%, except beside narrow peaks and in dips. Those at the Fermi level are averaged over about 0.1 eV, so beside a steep edge they take in its tail.", "The rest of the states lies in shells that aren't named, such as most elements' outer s, or in no orbital, as between the atoms. Most metals' empty p shells aren't projected on, so their neighbours' counts and shares take in part of that weight.", "These states are calculated without spin–orbit coupling, which would split Au 5d."], "values": {"filled_shells": {"Au 5d": {"electrons_per_atom": 9.6, "centre_eV": -4.68, "lower_mark_eV": -6.3, "upper_mark_eV": -2.8}, "Ga 4s": {"electrons_per_atom": 1.3, "centre_eV": -6.77, "lower_mark_eV": -10.4, "upper_mark_eV": -1.2}, "Ga 4p": {"electrons_per_atom": 2.2, "centre_eV": -4.53, "lower_mark_eV": -8.9, "upper_mark_eV": -0.7}, "Ge 4s": {"electrons_per_atom": 1.7, "centre_eV": -8.37, "lower_mark_eV": -11.1, "upper_mark_eV": -1.6}, "Ge 4p": {"electrons_per_atom": 2.7, "centre_eV": -3.88, "lower_mark_eV": -7.6, "upper_mark_eV": -0.6}}, "states_at_the_fermi_level_per_eV_per_atom": 0.37, "mean_states_per_eV_per_atom_in_ranges_from_the_fermi_level": {"−1.5 to 0 eV": 0.35, "−0.3 to 0 eV": 0.35, "0 to 0.3 eV": 0.37, "0 to 1.5 eV": 0.33}, "shares_at_the_fermi_level_percent": {"Ge 4p": 31, "Au 5d": 21, "Ga 4p": 11, "Ge 4s": 6, "Ga 4s": 3, "the rest": 28}, "states_at_the_fermi_level_per_eV_per_atom_of_its_element": {"Au 5d": 0.11, "Ga 4s": 0.11, "Ga 4p": 0.37, "Ge 4s": 0.094, "Ge 4p": 0.51}}, "structure": {"cell": {"a": 13.783, "b": 3.879, "c": 7.414, "beta": 116.41}, "sites": [["Au", "4i", 0.1689, 0, 0.9265], ["Au", "4i", 0.3196, 0, 0.3447], ["Au", "4i", 0.4962, 0, 0.2442], ["Ga", "2a", 0, 0, 0], ["Ge", "4i", 0.1459, 0, 0.3958]], "relaxed_in": "r²SCAN", "starting_structure": "a calculated one from the Alexandria database"}, "ground_state": {"method": "r²SCAN", "program": "our DFT code", "energy_above_hull_meV_per_atom": 104, "magnetic_order": "none"}, "notes_on_the_results": {"notes": ["Within 1.5 eV of the Fermi level the density of states, per eV and atom and averaged over about 0.1 eV, is highest (0.40) at the upper end of that range. Within 1.5 eV of the Fermi level it is lowest (0.27) at +0.85 eV."]}, "run_times": {"this_property": ["Our DFT code, r²SCAN single point with density of states (9 atoms, 600 k-points, 3,240-point k-mesh for the density of states): 89 s on 16 vCPUs (Intel Xeon)."]}}